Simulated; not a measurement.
{"formula": "Ba5Ru3O12", "space_group": "Pnma", "property": "relaxed structure and formation energy", "method": {"name": "r²SCAN", "program": "dft", "known_error": "On oxides and halides in our tests, it missed measured formation enthalpies by 0.07 eV per atom and volumes by 1% on average. Its competing phases and elements may have used any of our builds. Put on one zero, their energies agreed within 0.13 meV per atom in nine of ten, but about one magnetic run in fifty ended in another state."}, "notes": ["A learned potential took the relaxation's first steps, and DFT finished it. No distortion of lower symmetry was looked for, except any that an order of spins or orbitals brings, so the crystal may be unstable against one.", "The hull is built from a list of measured and predicted phases of these elements, in the same method. Most of those were relaxed by a learned potential and then loosely by DFT, which in a few left the potential's cell as it was.", "In our tests the cohesive energies of 22 transition metals missed by 0.4 eV per atom on average, and a compound carries its elements' errors in proportion.", "A label such as Ba1 counts that element's sites, in the structure's order.", "The formation energy is relative to bcc Ba, hcp Ru and O₂ molecules.", "Our list of phases has no other structure of this formula, so none was compared.", "The calculation leaves out spin–orbit coupling, which is strong on Ru, and can change or remove the moments, and with them the order and any gap.", "r²SCAN can choose the wrong magnetic order, or give one to a crystal that really has none."], "caution": "Some of these results are doubtful; see the notes after them.", "structure": {"cell": {"a": 10.93, "b": 5.883, "c": 19.743}, "sites": [["Ba", "4c", 0.0255, 0.25, 0.0734], ["Ba", "4c", 0.0447, 0.25, 0.6763], ["Ba", "4c", 0.1841, 0.25, 0.8694], ["Ba", "4c", 0.1986, 0.25, 0.2453], ["Ba", "4c", 0.3873, 0.25, 0.0301], ["Ru", "4c", 0.1938, 0.25, 0.4301], ["Ru", "4c", 0.2838, 0.25, 0.5573], ["Ru", "4c", 0.3784, 0.25, 0.6727], ["O", "4c", 0.1086, 0.25, 0.5231], ["O", "4c", 0.2815, 0.25, 0.7522], ["O", "4c", 0.3089, 0.25, 0.3597], ["O", "4c", 0.4637, 0.25, 0.5802], ["O", "8d", 0.0177, 0.5205, 0.205], ["O", "8d", 0.0965, 0.0164, 0.3954], ["O", "8d", 0.1924, 0.5258, 0.9836], ["O", "8d", 0.2429, 0.5158, 0.1295]], "relaxed_in": "r²SCAN", "before_relaxation": {"source": "a guess, made by putting other elements into another crystal's structure, and relaxing or resizing it with learned potentials", "space_group": "Pnma", "cell": {"a": 10.876, "b": 5.891, "c": 19.716}, "sites": [["Ba", "4c", 0.0255, 0.25, 0.079], ["Ba", "4c", 0.0478, 0.25, 0.6776], ["Ba", "4c", 0.187, 0.25, 0.8699], ["Ba", "4c", 0.1904, 0.25, 0.249], ["Ba", "4c", 0.3887, 0.25, 0.0352], ["Ru", "4c", 0.1951, 0.25, 0.4325], ["Ru", "4c", 0.2839, 0.25, 0.556], ["Ru", "4c", 0.3789, 0.25, 0.6726], ["O", "4c", 0.1091, 0.25, 0.5239], ["O", "4c", 0.2846, 0.25, 0.7536], ["O", "4c", 0.3067, 0.25, 0.3603], ["O", "4c", 0.4606, 0.25, 0.5797], ["O", "8d", 0.0134, 0.5221, 0.2052], ["O", "8d", 0.0944, 0.0228, 0.3941], ["O", "8d", 0.1963, 0.5227, 0.9827], ["O", "8d", 0.2381, 0.5146, 0.1294]]}}, "values": {"formation_energy_eV_per_atom": -2.226, "energy_above_hull_meV_per_atom": 0, "cohesive_energy_eV_per_atom": 5.38, "band_gap_eV": 0.48, "gap_is_direct": true, "least_direct_gap_eV": 0.48, "density_g_per_cm3": 6.18, "volume_Å3_per_atom": 15.87, "magnetic_order": "antiferromagnetic", "kind_of_order_is_decided_in_this_method": true, "net_moment_μB_per_formula_unit": 0.0, "dimensions_of_bonding": 3, "is_polar": false, "nearest_neighbours_Å": {"Ru–O": 1.87, "Ba–O": 2.55}, "neighbours": {"Ba1": "12 O at 2.71 to 3.11 Å [BaO₁₂ anticuboctahedron]", "Ba2": "9 O at 2.62 to 3.21 Å", "Ba3": "10 O at 2.55 to 2.97 Å", "Ba4": "7 O at 2.56 to 2.95 Å [2 more O at 3.45 Å]", "Ba5": "11 O at 2.64 to 3.09 Å", "Ru1": "6 O at 1.87 to 2.10 Å [RuO₆ octahedron, uneven bonds, angles 78 to 96°]", "Ru2 and Ru3": "6 O at 1.88 to 2.09 Å and 1 Ru at 2.50 Å [RuO₆ octahedron, uneven bonds, angles 82 to 96°]", "O1, O7 and O8": "2 Ru at 1.98 to 2.10 Å (75 to 83° apart) and 4 Ba at 2.64 to 3.10 Å", "O2": "1 Ru at 1.89 Å and 5 Ba (1 at 2.55 and 4 at 2.95 to 3.21 Å)", "O3, O5 and O6": "1 Ru at 1.87 to 1.88 Å and 4 Ba at 2.56 to 3.09 Å", "O4": "2 Ru at 2.02 and 2.05 Å (76° apart) and 4 Ba (1 at 2.61, 2 at 2.95 and 1 at 3.11 Å)"}, "shortest_distances_of_other_pairs_Å": {"Ba–Ru": 3.38, "Ba–Ba": 3.87}, "lowest_mixture_of_other_formulas": [{"formula": "Ba5Ru2O10", "space_group": "C222_1", "share_of_atoms": 0.51, "formation_energy_eV_per_atom": -2.357, "structure_is_by_analogy": true}, {"formula": "BaRuO3", "space_group": "P6_3/mmc", "share_of_atoms": 0.3, "formation_energy_eV_per_atom": -2.047, "structure_is_from": "the Materials Project"}, {"formula": "Ba4Ru3O12", "space_group": "R-3m", "share_of_atoms": 0.19, "formation_energy_eV_per_atom": -2.063, "structure_is_from": "our own calculations"}], "energy_above_that_mixture_meV_per_atom": -18}, "notes_on_the_results": {"notes": ["Through its 7 to 12 O, each Ba shares faces with 1 to 7 Ba and 2 to 6 Ru, edges with 0 to 7 Ba, and corners with 5 to 9 Ba and 3 to 4 Ru. Through its 6 O, Ru1 shares faces with 6 Ba and 1 Ru, and corners with 6 Ba. Through its 6 O, Ru2 shares faces with 6 Ba and 2 Ru, and corners with 6 Ba. Through its 6 O, Ru3 shares faces with 7 Ba and 1 Ru, and corners with 4 Ba.", "The Ba₅Ru₂O₁₀ in the mixture lies 10 meV per atom below a measured form, which is in space group P6_3/mmc (COD 4030644).", "The relaxed crystal is itself among the listed phases, one built by analogy with a form of Ba₂₀PtRu₁₁O₄₈.", "The band gap is direct, at the zone-boundary point k = (0.5, 0, 0). The valence bands are as high at the zone-boundary point k = (0.5, 0, 0.5), to within 0.01 eV. Here k is in the reciprocal axes of the conventional cell.", "Without a U, the gap in r²SCAN of a compound with moments on an open d shell can be several times too narrow."]}, "run_times": {"relaxation_and_ground_state": ["The learned potential PET-MAD, first guess at the structure, which DFT may not use (80 atoms): 16 s on 4 vCPUs (AMD EPYC).", "r²SCAN single point, 78 runs: from 24 s (80 atoms, 16 k-points, light settings) to 4.0 min (160 atoms, 18 k-points, spin-polarised) on 16 vCPUs (AMD EPYC), summing to 83 min.", "r²SCAN relaxation, 7 runs (spin-polarised): from 1.8 min (80 atoms, 16 k-points, 8 steps) to 5.8 min (160 atoms, 8 k-points, 10 steps) on 16 vCPUs (AMD EPYC), summing to 20 min.", "r²SCAN single point with band energies, 2 runs (80 atoms, 36 k-points, spin-polarised): 6.4 min (bands at 64 k-points) and 8.8 min (bands at 87 k-points) on 16 vCPUs (AMD EPYC).", "Together these used 31 vCPU-hours."]}}